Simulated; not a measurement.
{"series": "SiHI2* → SiI2* + H* on CsCl-type RuSi(110)", "what_changes": "the layer that covers the face", "about": "These values are gathered from the members' own records, and the series may have further members that aren't given here. A pair of members is compared in the methods that have both. The methods disagree on it if two put it in opposite orders, each by more than any stated margin, and it's otherwise too close to tell if one is within that margin. Signs are counted likewise. A percentage is null where the mean size is within the margin. Agreement between methods doesn't show that they're right.", "quantities": [{"quantity": "the top above the reactants, in eV", "methods_and_checks": ["Plane-wave PAW DFT. rev-vdW-DF2 made the structures and vibrations, from starts that learned potentials proposed, and r²SCAN+rVV10, optB88-vdW and RPBE are single points on those structures. optB88-vdW is close kin to rev-vdW-DF2, so their agreement shows little. RPBE has no dispersion, so it binds large fragments too weakly, to the slab and to each other. A star marks what is adsorbed. Energies are electronic, with no zero-point energy unless they say so. PET-MAD ran with D3 dispersion. A covered cell keeps its whole layer, and no barrier to getting through that is counted. Against 15 barriers of small molecules on Ru, Rh, Ir and NiAl, derived from measurements (three are those of functionals that match molecular beams, one of them RPBE), the mean absolute error was 0.41 eV (46% of the mean size) in rev-vdW-DF2, 0.50 (55%) in r²SCAN+rVV10, 0.35 (39%) in optB88-vdW and 0.16 (18%) in RPBE. On average rev-vdW-DF2 put the 7 from the gas 0.56 eV (77%) too low, the 5 splittings on the surface 0.29 eV (31%) too low and the 3 recombinations 0.28 eV (22%) too high. In rev-vdW-DF2, 29 differences between them of over 0.2 eV (0.87 on average) were 58% off, and 86% had the right sign. So rev-vdW-DF2 missed our pass mark (0.2 eV and 25%, with differences under 50% off and 85% right in sign). RPBE met it. Trends between faces are barely tested. No measured case had a halogen, a precursor or a large ligand, or was on Mo or a silicide. That check is of clean faces. Among spectators only two values were checked, water's binding among O on Ru and CO's barrier to burning among O on Rh (with 0.44 of a layer, against the measured 0.5), and the mean absolute error was 0.18 eV (20% of the mean size) in rev-vdW-DF2, 0.33 (37%) in r²SCAN+rVV10, 0.18 (21%) in optB88-vdW and 0.27 (30%) in RPBE. These are too few for a pass."], "members": [{"member": "none", "rev-vdW-DF2": 0.78, "r²SCAN+rVV10": 0.85, "optB88-vdW": 0.8, "RPBE": 0.56}, {"member": "Si*, 10 in the cell, or 10.3 a nm²", "note": "Its own record lists doubts.", "rev-vdW-DF2": 0.51, "r²SCAN+rVV10": 0.54, "optB88-vdW": 0.66}]}]}